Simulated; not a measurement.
{"formula": "La6CoPd2", "space_group": "P2_1/c", "property": "plasma frequency and Fermi velocity", "method": {"name": "r²SCAN", "program": "The DFT code and BoltzTraP2 26.3.1", "known_error": "In our tests on 28 metals, its plasma frequencies missed the measured ones by 13% in the median and were mostly too high, most of all in the magnets Fe and FeSn, at 1.7 and 2.6 times the measured."}, "notes": ["BoltzTraP2 interpolated the bands from 5963 irreducible k-points. The sums over the Fermi surface are at 300 K, without spin–orbit coupling. The plasma frequency is Drude's, unscreened. All electrons are taken to have one mean free path λ, which isn't calculated. Correlations that make electrons heavier are left out.", "These are the figures of the magnetic order that is given, and can change much with that order.", "The remaining notes are on the crystal's structure and ground state.", "r²SCAN puts the magnetic metals Cr, Fe and Co too low in energy beside many of their compounds, so one that has been made can seem unstable, most of all where that element is among its competing phases."], "caution": "The crystal's structure or ground state is in some doubt; see the notes after the results.", "values": {"plasma_frequency_eV": 1.7, "rms_fermi_velocity_1e5_m_per_s": 1.81, "resistivity_times_mean_free_path_1e-16_ohm_m2": 33.8, "lowest_plasma_frequency_eV": 1.53, "highest_plasma_frequency_eV": 1.86, "resistivity_times_mean_free_path_along_best_axis_1e-16_ohm_m2": 28.5, "resistivity_times_mean_free_path_along_worst_axis_1e-16_ohm_m2": 40.5, "spin_polarisation_of_current_percent": 0}, "structure": {"cell": {"a": 6.89, "b": 7.539, "c": 12.288, "beta": 120.7}, "sites": [["La", "4e", 0.1029, 0.0414, 0.2501], ["La", "4e", 0.2439, 0.68, 0.0707], ["La", "4e", 0.3694, 0.1757, 0.0613], ["Co", "2a", 0, 0, 0], ["Pd", "4e", 0.3234, 0.1117, 0.7703]], "relaxed_in": "r²SCAN", "starting_structure": "a calculated one from the Alexandria database"}, "ground_state": {"method": "r²SCAN", "program": "dft", "energy_above_hull_meV_per_atom": 38, "magnetic_order": "ferromagnetic", "kind_of_order_is_decided_in_this_method": false}, "notes_on_the_results": {"notes": ["The plasma frequency is 1.86 eV at 7° from c, 1.68 at 7° from the normal to the bc plane and 1.53 along b, with a root mean square of 1.70.", "The resistivity times λ is 28.5 × 10⁻¹⁶ Ω m² at 10° from c, 34.5 at 10° from the normal to the bc plane and 40.5 along b, with a harmonic mean of 33.8.", "The mean plasma frequency is 1.20 eV for the majority spin and 1.20 eV for the minority spin, which add in squares. In these sums the two spins have 0.45 and 0.57 states per eV and atom, with root-mean-square velocities of 1.93 and 1.71 × 10⁵ m/s. With one relaxation time, the current's spin polarisation is 0%.", "The remaining notes are on the crystal's structure and ground state.", "The magnetic order is undecided, since a rougher run with opposed spins, which are slight within the atomic spheres, ended near or below parallel spins and wasn't followed up. DFT often gives a metal weak moments that the real one lacks, so this one's may not be real."]}, "run_times": {"this_property": ["r²SCAN single point with band energies, 61 runs (18 atoms, 168 k-points, spin-polarised): from 3.4 min (bands at 45 k-points) to 6.7 min (bands at 373 k-points) on 16 vCPUs (AMD EPYC), summing to 5.0 h.", "BoltzTraP2, band interpolation and Boltzmann transport, 5 runs (18 atoms): from 3 s (26 bands, 45 irreducible k-points) to 42 s (28 bands, 2,178 irreducible k-points) on 4 vCPUs (AMD EPYC), summing to 64 s.", "BoltzTraP2, band interpolation and Boltzmann transport (18 atoms, 28 bands, 5,963 irreducible k-points): 1.7 min on 32 vCPUs (Intel Xeon).", "Together these used 82 vCPU-hours."]}}